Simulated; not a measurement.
{"formula": "MnTi3Sb2(PO4)6", "space_group": "P1", "property": "Bader charges", "method": {"name": "r²SCAN+U (U = 1.7 eV on Mn and 1.4 eV on Ti), with Bader's analysis of the density", "program": "our DFT code", "known_error": "In our tests on over 100 crystals, our DFT code's and VASP's mean charges of an element differed by 0.01 e in the median, and by about 0.3 e at most, in perchlorates, where our DFT code's match a calculation with all the electrons."}, "notes": ["Sites are numbered by element in the order of the structure's list, and are given only where an element's atoms differ by 0.05 e or more.", "A Bader charge is not an oxidation state: in a salt it's usually smaller, and in an alloy it also counts how the atoms share the space.", "Our own script averages the atoms' charges, and gives any maximum of the density on a bond between two like atoms of a non-metal or metalloid to those atoms.", "The values leave out spin–orbit coupling.", "The remaining notes are on the crystal's structure and ground state.", "In our tests on oxides, the gap in r²SCAN with a U missed measured ones by 0.5 eV on average, and was about as often too wide as too narrow.", "r²SCAN+U can choose the wrong magnetic order, or give one to a crystal that really has none.", "With a U, an order of the d orbitals can distort a crystal far more than it really does."], "caution": "The crystal's structure or ground state is in some doubt; see the notes after the results.", "values": {"mean_charges_e": {"Mn": 1.6, "Ti": 2.29, "Sb": 2.09, "P": 3.89, "O": -1.5}, "charges_of_unlike_sites_e": {"Ti1": 2.21, "Ti2": 2.43, "Ti3": 2.22, "O1": -1.53, "O2": -1.55, "O3": -1.47, "O4": -1.52, "O5": -1.55, "O6": -1.52, "O7": -1.45, "O8": -1.41, "O9": -1.54, "O10": -1.53, "O11": -1.44, "O12": -1.53, "O13": -1.51, "O14": -1.41, "O15": -1.44, "O16": -1.53, "O17": -1.41, "O18": -1.55, "O19": -1.47, "O20": -1.52, "O21": -1.53, "O22": -1.47, "O23": -1.53, "O24": -1.54}, "mean_basin_volumes_Å3": {"Mn": 10.5, "Ti": 7.8, "Sb": 21.4, "P": 2.9, "O": 16.1}}, "structure": {"cell": {"a": 8.589, "b": 8.597, "c": 9.058, "alpha": 117.89, "beta": 90.13, "gamma": 119.95}, "sites": [["Mn", "1a", 0, 0, 0], ["Ti", "1a", 0.196, 0.3819, 0.5682], ["Ti", "1a", 0.5019, 0.9908, 0.4859], ["Ti", "1a", 0.6966, 0.386, 0.0773], ["Sb", "1a", 0.372, 0.7246, 0.0867], ["Sb", "1a", 0.8635, 0.7219, 0.5844], ["P", "1a", 0.099, 0.4744, 0.2622], ["P", "1a", 0.2964, 0.1722, 0.7591], ["P", "1a", 0.3807, 0.1632, 0.257], ["P", "1a", 0.5942, 0.8847, 0.7667], ["P", "1a", 0.7933, 0.88, 0.2569], ["P", "1a", 0.8853, 0.4686, 0.7639], ["O", "1a", 0.0719, 0.5045, 0.7446], ["O", "1a", 0.1041, 0.3116, 0.0983], ["O", "1a", 0.1206, 0.9807, 0.7593], ["O", "1a", 0.1629, 0.4937, 0.4301], ["O", "1a", 0.2061, 0.9912, 0.0989], ["O", "1a", 0.2344, 0.2936, 0.7288], ["O", "1a", 0.2566, 0.6975, 0.281], ["O", "1a", 0.3466, 0.0553, 0.5962], ["O", "1a", 0.3531, 0.2816, 0.4288], ["O", "1a", 0.4431, 0.6783, 0.7457], ["O", "1a", 0.4526, 0.0288, 0.2772], ["O", "1a", 0.4546, 0.3089, 0.926], ["O", "1a", 0.5444, 0.3214, 0.2286], ["O", "1a", 0.5465, 0.8835, 0.5996], ["O", "1a", 0.5897, 0.8335, 0.2833], ["O", "1a", 0.6311, 0.0791, 0.9305], ["O", "1a", 0.7214, 0.2565, 0.5979], ["O", "1a", 0.7781, 0.874, 0.0873], ["O", "1a", 0.7853, 0.8986, 0.7643], ["O", "1a", 0.7964, 0.7003, 0.2463], ["O", "1a", 0.8528, 0.4727, 0.9287], ["O", "1a", 0.8697, 0.6435, 0.7623], ["O", "1a", 0.9175, 0.463, 0.2506], ["O", "1a", 0.9435, 0.0918, 0.4175]], "relaxed_in": "r²SCAN+U (U = 1.7 eV on Mn and 1.4 eV on Ti)", "starting_structure": "a calculated one from the Alexandria database"}, "ground_state": {"method": "r²SCAN+U", "program": "our DFT code", "energy_above_hull_meV_per_atom": 75, "magnetic_order": "ferrimagnetic", "kind_of_order_is_decided_in_this_method": false}, "notes_on_the_results": {"notes": ["The remaining notes are on the crystal's structure and ground state.", "The crystal's relaxation began in space group R3 with 36 atoms in the primitive cell, and didn't keep that symmetry.", "Started from a learned potential's guess instead, DFT relaxes the crystal into another form, with space group P1 and 13.40 Å³ per atom, which is 7 meV per atom lower, and which the energy above the hull doesn't count.", "The magnetic order is undecided, since the lowest states are too close to rank with confidence."]}, "run_times": {"this_property": ["Our DFT code, r²SCAN+U single point with Bader charges (36 atoms, 80 k-points, spin-polarised): 2.9 min on 16 vCPUs (AMD EPYC)."]}}